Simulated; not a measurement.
{"material": "amorphous Al₀.₈B₀.₂O₁.₅ on 4H-SiC", "family": "amorphous insulators on GaN and silicon carbide", "design": {"channel": "4H-SiC", "host": "Al", "guest": "B", "share": 0.2, "nitrogen": 0}, "what": "one cell of amorphous Al₀.₈B₀.₂O₁.₅", "formula": "Al40B10O75", "method": "Quenched from the melt with the learned potential PET-MAD, which also gave the vibrations, and relaxed with its cell in r²SCAN (our DFT code). The gap with vibrations is from one snapshot, so its difference from the gap at rest is noisy. A gap is at Γ. It passes over one filled level for every 20 anions, and up to as many empty ones that are spread over fewer than ten atoms. Our DFT code is version 0.2.0, and VASP is version 6.6.1, in our patched build r10. PET-MAD gives forces in two ways, as the gradient of its energy and by a quicker direct prediction, which needn't agree with it. This cell was quenched with the gradient, and the glasses in the method's own check against measurements with the direct forces. The optical permittivity is from r²SCAN in VASP.", "check_against_measurements": {"summary": "Barriers for holes were compared with 18 photoemission values from three groups, mostly of simple oxides on GaN. A change of insulator within one group's values was 0.63 eV off, against 1.03 eV for predicting no change, but among the metal oxides alone it was hardly better than predicting no change. Barriers for electrons failed the same check (1.6 eV off, no better than no change), and oxynitrides, the interface's own dipole and the other properties are unchecked.", "properties": {"barrier for holes": {"bar": "missed, with an error in a change of 0.63 eV, where 0.5 was allowed and predicting no change gives 1.03", "least_change_taken_as_resolved": "0.65 eV"}}, "failed": {"barrier for electrons": "an error in a change of 1.63 eV, against a bar of 0.50 and 1.60 for predicting no change"}}, "known_limit": "Against 12 measured cases on GaN and SiC, ten of this method's conduction edges were within about 0.8 eV, as often high as low. MgO's was about 3 eV too low, and that of an oxide of Al and Ti 1.5 eV too high. So a change in the barrier for electrons between insulators was no better than predicting none.", "caveats": ["By our own rule, a cell is partly crystallised if its cations' strongest Bragg peak is over half a perfect crystal's. Glassy ones have 0.15 to 0.4 of it, and some lie between.", "The hybrid's gaps of these glasses can miss those of real films by about 2 eV either way. Silica's is 9.9 eV against a measured 8.9 (Afanas'ev and Stesmans, 2000), and MgO's barriers on GaN are 2.3 eV for holes and 0.1 for electrons, against a measured 1.2 and 2.8 (Supardan and colleagues, 2019)."], "quench_ps": 13.8, "partly_crystallised": false, "density_g_cm3": 2.626, "optical_permittivity_zz": 2.514, "gap_ev": {"r2scan": 4.613, "hse06": 5.695, "dielectric_dependent_pbe0": 7.926, "dielectric_dependent_pbe0_with_vibrations": 7.482}, "cations": {"Al": {"anions_around": 4.3, "median_bond_angstrom": 1.798}, "B": {"anions_around": 3.0, "median_bond_angstrom": 1.374}}, "largest_force_left_ev_angstrom": 0.062, "structure_from_learned_potential": {"lattice_angstrom": [[11.419, 0.0, 0.0], [0.0, 11.419, 0.0], [0.0, 0.0, 11.419]], "sites_fractional": [["Al", 0.6777, 0.1288, 0.9297], ["O", 0.3295, 0.4082, 0.5364], ["O", 0.881, 0.8487, 0.2984], ["O", 0.9643, 0.7567, 0.4909], ["Al", 0.6424, 0.2691, 0.1502], ["Al", 0.8921, 0.7086, 0.6239], ["O", 0.0795, 0.841, 0.913], ["B", 0.5805, 0.9389, 0.7783], ["Al", 0.6517, 0.566, 0.2698], ["Al", 0.327, 0.8175, 0.4914], ["Al", 0.4312, 0.3021, 0.5246], ["O", 0.8852, 0.3867, 0.5182], ["O", 0.2106, 0.073, 0.6441], ["O", 0.1169, 0.7883, 0.1442], ["O", 0.4194, 0.0738, 0.7726], ["Al", 0.7476, 0.821, 0.2246], ["Al", 0.2746, 0.5936, 0.9559], ["O", 0.8294, 0.6345, 0.8735], ["Al", 0.8396, 0.4812, 0.8434], ["Al", 0.7277, 0.8934, 0.976], ["O", 0.5756, 0.2084, 0.8277], ["Al", 0.1124, 0.1803, 0.7025], ["O", 0.6791, 0.4199, 0.3085], ["O", 0.7961, 0.816, 0.6638], ["O", 0.1426, 0.0483, 0.0734], ["O", 0.5679, 0.3419, 0.4716], ["O", 0.6901, 0.5601, 0.1164], ["B", 0.0611, 0.8347, 0.482], ["O", 0.9831, 0.6552, 0.2302], ["O", 0.7589, 0.7748, 0.073], ["B", 0.613, 0.341, 0.3646], ["O", 0.454, 0.0308, 0.2463], ["O", 0.3555, 0.4646, 0.8936], ["Al", 0.8962, 0.7004, 0.3523], ["O", 0.4738, 0.6204, 0.7277], ["O", 0.5979, 0.967, 0.6629], ["O", 0.3161, 0.8823, 0.0991], ["O", 0.9603, 0.4427, 0.7532], ["O", 0.4978, 0.8058, 0.4852], ["Al", 0.2966, 0.9831, 0.743], ["Al", 0.405, 0.7528, 0.7597], ["O", 0.833, 0.5789, 0.5799], ["O", 0.5971, 0.1422, 0.0687], ["B", 0.4844, 0.1675, 0.7548], ["Al", 0.9118, 0.3506, 0.0946], ["Al", 0.8137, 0.622, 0.03], ["B", 0.8222, 0.8982, 0.7428], ["Al", 0.4101, 0.8644, 0.9692], ["Al", 0.1978, 0.6256, 0.4853], ["Al", 0.2345, 0.6993, 0.2225], ["O", 0.5423, 0.44, 0.7087], ["O", 0.3603, 0.9735, 0.4903], ["O", 0.3098, 0.8023, 0.3192], ["O", 0.1607, 0.5348, 0.8557], ["O", 0.5483, 0.8982, 0.0359], ["O", 0.9627, 0.2114, 0.6734], ["Al", 0.5038, 0.1242, 0.3618], ["O", 0.9587, 0.0623, 0.238], ["O", 0.0009, 0.6926, 0.7353], ["Al", 0.5125, 0.9471, 0.5328], ["Al", 0.3276, 0.9373, 0.2462], ["O", 0.5144, 0.6117, 0.306], ["O", 0.7519, 0.3919, 0.7546], ["O", 0.9808, 0.2129, 0.0508], ["O", 0.0562, 0.1085, 0.8361], ["Al", 0.7284, 0.0758, 0.5691], ["Al", 0.0447, 0.506, 0.301], ["O", 0.8068, 0.191, 0.8806], ["Al", 0.2243, 0.386, 0.8463], ["Al", 0.96, 0.7524, 0.8822], ["O", 0.8251, 0.0464, 0.4619], ["O", 0.1115, 0.3968, 0.4056], ["O", 0.5822, 0.3845, 0.0746], ["O", 0.5834, 0.2402, 0.2923], ["B", 0.5331, 0.5457, 0.6469], ["O", 0.5714, 0.5731, 0.5441], ["B", 0.8789, 0.5017, 0.501], ["O", 0.653, 0.9863, 0.8622], ["Al", 0.571, 0.0044, 0.144], ["Al", 0.1831, 0.383, 0.5538], ["O", 0.3282, 0.8458, 0.6677], ["B", 0.1274, 0.2807, 0.3773], ["B", 0.0223, 0.7146, 0.1338], ["O", 0.5968, 0.539, 0.937], ["O", 0.1694, 0.6045, 0.3348], ["Al", 0.2561, 0.0915, 0.4696], ["O", 0.133, 0.5338, 0.5927], ["Al", 0.0657, 0.5515, 0.733], ["Al", 0.1121, 0.0935, 0.2221], ["O", 0.9637, 0.6862, 0.0327], ["Al", 0.4894, 0.5063, 0.8403], ["O", 0.1242, 0.2361, 0.2711], ["Al", 0.1045, 0.1648, 0.9735], ["O", 0.7855, 0.0238, 0.0369], ["O", 0.7325, 0.2191, 0.6275], ["O", 0.049, 0.944, 0.4454], ["O", 0.2224, 0.0323, 0.3132], ["Al", 0.9167, 0.9816, 0.368], ["O", 0.3438, 0.6582, 0.5046], ["O", 0.591, 0.0629, 0.472], ["Al", 0.8725, 0.1196, 0.119], ["O", 0.3817, 0.1867, 0.4336], ["O", 0.8507, 0.4547, 0.9963], ["O", 0.166, 0.782, 0.5087], ["O", 0.6717, 0.9479, 0.2389], ["Al", 0.4883, 0.6558, 0.4457], ["O", 0.1575, 0.22, 0.4819], ["O", 0.4843, 0.2355, 0.6556], ["O", 0.1994, 0.2738, 0.939], ["Al", 0.6316, 0.3053, 0.7071], ["O", 0.7455, 0.6839, 0.3066], ["O", 0.2643, 0.6108, 0.1029], ["Al", 0.9042, 0.1235, 0.7896], ["O", 0.8305, 0.0129, 0.7079], ["O", 0.8436, 0.8661, 0.8606], ["O", 0.9265, 0.5501, 0.3995], ["O", 0.2888, 0.9405, 0.8935], ["Al", 0.1767, 0.9017, 0.011], ["O", 0.5074, 0.8525, 0.8177], ["B", 0.6203, 0.4902, 0.0426], ["Al", 0.8626, 0.3293, 0.6561], ["O", 0.3578, 0.7168, 0.9041], ["O", 0.1803, 0.3235, 0.7053], ["O", 0.998, 0.4255, 0.1867], ["O", 0.7949, 0.2532, 0.1494]]}, "structure_after_r2scan": {"lattice_angstrom": [[11.835, -0.158, -0.218], [-0.158, 11.544, -0.146], [-0.218, -0.146, 11.055]], "sites_fractional": [["Al", 0.6906, 0.116, 0.9277], ["O", 0.3334, 0.4073, 0.55], ["O", 0.8762, 0.8462, 0.2971], ["O", 0.9709, 0.7476, 0.492], ["Al", 0.6504, 0.2617, 0.1489], ["Al", 0.8943, 0.7007, 0.623], ["O", 0.0802, 0.839, 0.9173], ["B", 0.6081, 0.9207, 0.7641], ["Al", 0.6479, 0.5693, 0.2747], ["Al", 0.3277, 0.8218, 0.4951], ["Al", 0.4311, 0.3057, 0.5308], ["O", 0.8694, 0.3817, 0.5093], ["O", 0.2151, 0.078, 0.6442], ["O", 0.1023, 0.7793, 0.1688], ["O", 0.4331, 0.0607, 0.7634], ["Al", 0.7415, 0.8178, 0.225], ["Al", 0.2796, 0.605, 0.9554], ["O", 0.8268, 0.6329, 0.8651], ["Al", 0.8417, 0.4828, 0.835], ["Al", 0.7661, 0.8925, 0.97], ["O", 0.591, 0.1934, 0.8242], ["Al", 0.1118, 0.1837, 0.6924], ["O", 0.6722, 0.4277, 0.3197], ["O", 0.8108, 0.8155, 0.6518], ["O", 0.1335, 0.0628, 0.0737], ["O", 0.5628, 0.3425, 0.4769], ["O", 0.697, 0.5567, 0.12], ["B", 0.0616, 0.8313, 0.4867], ["O", 0.9629, 0.6444, 0.228], ["O", 0.7601, 0.7739, 0.0669], ["B", 0.6082, 0.3457, 0.3683], ["O", 0.4469, 0.0328, 0.2422], ["O", 0.3531, 0.4718, 0.9007], ["Al", 0.89, 0.6971, 0.3528], ["O", 0.4584, 0.6058, 0.7281], ["O", 0.6194, 0.9744, 0.6529], ["O", 0.2834, 0.893, 0.1012], ["O", 0.9603, 0.4436, 0.7511], ["O", 0.4911, 0.8103, 0.4869], ["Al", 0.3034, 0.9851, 0.735], ["Al", 0.4197, 0.7504, 0.7537], ["O", 0.8264, 0.5741, 0.5778], ["O", 0.6109, 0.1302, 0.0677], ["B", 0.4966, 0.1555, 0.7522], ["Al", 0.9076, 0.3542, 0.0923], ["Al", 0.8122, 0.6216, 0.0271], ["B", 0.8401, 0.8981, 0.7341], ["Al", 0.3735, 0.8678, 0.9789], ["Al", 0.1963, 0.6321, 0.4914], ["Al", 0.2217, 0.7042, 0.228], ["O", 0.5443, 0.4358, 0.7094], ["O", 0.363, 0.9792, 0.4974], ["O", 0.3048, 0.8092, 0.3223], ["O", 0.1623, 0.5381, 0.8631], ["O", 0.5056, 0.9078, 0.0232], ["O", 0.9633, 0.2134, 0.6663], ["Al", 0.4975, 0.1333, 0.3575], ["O", 0.9636, 0.0644, 0.2474], ["O", 0.0028, 0.6855, 0.7366], ["Al", 0.5134, 0.9528, 0.5302], ["Al", 0.3198, 0.9434, 0.2509], ["O", 0.5155, 0.6156, 0.3025], ["O", 0.7548, 0.3874, 0.7476], ["O", 0.9764, 0.22, 0.0515], ["O", 0.0605, 0.1204, 0.8347], ["Al", 0.7225, 0.0714, 0.559], ["Al", 0.0373, 0.5051, 0.3081], ["O", 0.8116, 0.1849, 0.877], ["Al", 0.222, 0.3927, 0.8597], ["Al", 0.9653, 0.7481, 0.8821], ["O", 0.8173, 0.039, 0.4542], ["O", 0.1087, 0.3965, 0.4166], ["O", 0.5983, 0.3751, 0.0682], ["O", 0.582, 0.2446, 0.2899], ["B", 0.5252, 0.5404, 0.648], ["O", 0.5602, 0.5765, 0.5455], ["B", 0.8688, 0.496, 0.4974], ["O", 0.6696, 0.9667, 0.8655], ["Al", 0.5584, 0.9973, 0.1369], ["Al", 0.191, 0.3899, 0.564], ["O", 0.3334, 0.8439, 0.6707], ["B", 0.1282, 0.2828, 0.3841], ["B", 0.0122, 0.7097, 0.1419], ["O", 0.5925, 0.5359, 0.9397], ["O", 0.1586, 0.6051, 0.3377], ["Al", 0.2618, 0.0965, 0.4763], ["O", 0.1434, 0.5382, 0.6015], ["Al", 0.0668, 0.5489, 0.7371], ["Al", 0.111, 0.0943, 0.2304], ["O", 0.9585, 0.6874, 0.0306], ["Al", 0.4836, 0.4988, 0.842], ["O", 0.127, 0.2378, 0.2737], ["Al", 0.0999, 0.183, 0.9802], ["O", 0.8027, 0.024, 0.0414], ["O", 0.7313, 0.2134, 0.6204], ["O", 0.0426, 0.9398, 0.456], ["O", 0.2194, 0.0342, 0.3211], ["Al", 0.9169, 0.9775, 0.3722], ["O", 0.34, 0.662, 0.5], ["O", 0.5858, 0.0658, 0.4619], ["Al", 0.8801, 0.1272, 0.1279], ["O", 0.3806, 0.1911, 0.4319], ["O", 0.8487, 0.4572, 0.9934], ["O", 0.1666, 0.7861, 0.5117], ["O", 0.6556, 0.9316, 0.2276], ["Al", 0.4816, 0.6605, 0.4443], ["O", 0.1627, 0.2226, 0.4901], ["O", 0.4879, 0.2307, 0.6573], ["O", 0.1969, 0.2897, 0.9601], ["Al", 0.6347, 0.3006, 0.7026], ["O", 0.7411, 0.687, 0.3146], ["O", 0.2689, 0.6286, 0.1051], ["Al", 0.9117, 0.1278, 0.7877], ["O", 0.8456, 0.011, 0.7055], ["O", 0.8647, 0.8643, 0.8552], ["O", 0.9204, 0.5452, 0.3999], ["O", 0.2784, 0.9551, 0.8878], ["Al", 0.1681, 0.9305, 0.9966], ["O", 0.5465, 0.8244, 0.7744], ["B", 0.6276, 0.4841, 0.042], ["Al", 0.8572, 0.3201, 0.6478], ["O", 0.3557, 0.7287, 0.8972], ["O", 0.1782, 0.3274, 0.7136], ["O", 0.0033, 0.4218, 0.1858], ["O", 0.7993, 0.2553, 0.1547]]}, "run_times": ["r²SCAN and HSE06 on the channel's crystal in our DFT code (8 atoms): 8 s on 16 vCPUs (Intel Xeon).", "melt and quench of the insulator on the channel with PET-MAD, 10 runs (295 atoms): 812 to 2,198 s each on 16 vCPUs (AMD EPYC, Intel Xeon).", "r²SCAN relaxation of the stack in our DFT code, 10 runs (391 atoms): 185 to 352 s each on 16 vCPUs (AMD EPYC, Intel Xeon).", "melt, quench and vibrations of the glass with PET-MAD, on its energy's gradient, 6 runs (125 atoms): 3,114 to 3,451 s each on 4 vCPUs (Intel Xeon).", "r²SCAN relaxation of the glass in our DFT code, 6 runs (125 atoms): 137 to 640 s each on 16 vCPUs (AMD EPYC, Intel Xeon).", "levels of the glass in our DFT code, once with HSE06 and twice with dielectric-dependent PBE0, 6 runs (125 atoms): 153 to 411 s each on 16 vCPUs (AMD EPYC, Intel Xeon)."]}